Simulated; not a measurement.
{"formula": "Mn2(PO4)(P2O7)", "space_group": "P-1", "property": "magnetic ground state among collinear orders", "method": {"name": "r²SCAN+U (U = 1.7 eV on Mn)", "program": "dft", "known_error": "On oxides and halides with a U in our tests, it told rightly whether a magnet has a net moment or is an antiferromagnet in 158 of 184, missed measured ordered moments by 0.3 μB on average, and gave an order to 10 of 11 that really have none. Its competing phases and elements may have used one too. Put on one zero, their energies agreed within 0.13 meV per atom in nine of ten, but about one magnetic run in fifty ended in another state."}, "notes": ["The moments are spins alone, and a site's is that within a sphere whose radius is about 0.4 of its atom's shortest bond.", "A label such as Mn2 counts that element's sites, in the structure's order.", "In our tests on oxides, the gap in r²SCAN with a U missed measured ones by 0.5 eV on average, and was about as often too wide as too narrow.", "With a U, an order of the d orbitals can distort a crystal far more than it really does."], "caution": "Some of these results are doubtful; see the notes after them.", "values": {"magnetic_order": "ferromagnetic", "kind_of_order_is_decided_in_this_method": true, "net_moment_μB_per_formula_unit": 7.0, "magnetisation_T": 0.43, "site_moments_μB": {"Mn2": 3.28, "Mn1": 2.58, "O7": 0.04}, "list_of_orders_from_another_structure_or_filling": [{"order": "parallel spins", "energy_meV_per_magnetic_atom": 0}, {"order": "spins opposed in none of the Mn–Mn pairs at 3.31 Å, all at 4.69 Å and all at 4.76 Å", "energy_meV_per_magnetic_atom": 7.9}, {"order": "spins opposed in none of the Mn–Mn pairs at 3.31 Å, all at 4.69 Å and half at 4.76 Å", "energy_meV_per_magnetic_atom": 12.6}, {"order": "spins opposed in none of the Mn–Mn pairs at 3.31 Å, none at 4.69 Å and all at 4.76 Å", "energy_meV_per_magnetic_atom": 15.8}, {"order": "spins opposed in all of the Mn–Mn pairs at 3.31 Å, none at 4.69 Å and none at 4.76 Å", "energy_meV_per_magnetic_atom": 50}]}, "structure": {"cell": {"a": 7.084, "b": 7.151, "c": 8.616, "alpha": 72.28, "beta": 71.58, "gamma": 71.38}, "sites": [["Mn", "2i", 0.1134, 0.1412, 0.0357], ["Mn", "2i", 0.3671, 0.3787, 0.4613], ["P", "2i", 0.0447, 0.4657, 0.2436], ["P", "2i", 0.3196, 0.9407, 0.7129], ["P", "2i", 0.4622, 0.8392, 0.2101], ["O", "2i", 0.0374, 0.6337, 0.0823], ["O", "2i", 0.0543, 0.2589, 0.2103], ["O", "2i", 0.1384, 0.5045, 0.6102], ["O", "2i", 0.1378, 0.9696, 0.8734], ["O", "2i", 0.2444, 0.4529, 0.2817], ["O", "2i", 0.262, 0.8957, 0.1593], ["O", "2i", 0.2778, 0.1071, 0.5652], ["O", "2i", 0.3507, 0.2302, 0.9287], ["O", "2i", 0.3803, 0.7275, 0.6903], ["O", "2i", 0.4618, 0.68, 0.3745], ["O", "2i", 0.492, 0.0383, 0.2332]], "relaxed_in": "r²SCAN+U (U = 1.7 eV on Mn)", "starting_structure": "a calculated one from the Materials Project"}, "ground_state": {"method": "r²SCAN+U", "program": "dft", "energy_above_hull_meV_per_atom": 40}, "notes_on_the_results": {"notes": ["By their coarse meshes of k-points, the list's energies can be several meV off.", "The runs in the list of orders had another structure, spin state or filling of the orbitals than the ground state, so their energies don't measure the coupling of its spins.", "The crystal's relaxation began in space group C2/c with 32 atoms in the primitive cell, and didn't keep that symmetry.", "This is the lowest state found from 11 collinear starts. The list's distances and energies, per Mn, are from rougher runs with fewer k-points, on the structure to which parallel spins first relaxed. With the two compared states relaxed and with the full k-points, the best other state of short period (spins opposed in all of the pairs at 3.31 Å, none at 4.69 Å and all at 4.76 Å) lies 5.8 meV per Mn higher. An order that turns over less often, as with two layers up and two down, lies closer to parallel spins, at +5.4 meV per Mn with the full k-points, but isn't counted as the best other state. The gap depends on the magnetic order: on the k-points of the final runs in r²SCAN+U, an order with opposed spins at +5.8 meV per Mn has a gap about 0.5 eV wider than the given order's. The list leaves out further states, from +17.9 up. In the list, the states at 0 and +50 are metals.", "Parallel spins gain 42 meV per Mn by a distortion that changes the crystal's symmetry, to which an opposed order led, and the comparison allows for that.", "The electrons with a U may settle in several states, and this is the lowest that a search found in this cell. The orbitals with a U have less symmetry than the starting structure, and the atoms were free to follow."]}}